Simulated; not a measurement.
{"formula": "Cs2AlF6", "space_group": "Fm-3m", "property": "magnetic ground state among collinear orders", "method": {"name": "r²SCAN", "program": "dft", "known_error": "On insulators without a U in our tests, it told rightly whether a magnet has a net moment or is an antiferromagnet in 124 of 135, missed measured ordered moments by 0.4 μB on average, and gave an order to 9 of 22 that really have none. Its competing phases and elements may have used any of our builds. Put on one zero, their energies agreed within 0.13 meV per atom in nine of ten, but about one magnetic run in fifty ended in another state."}, "notes": ["The moments are spins alone, and a site's is that within a sphere whose radius is about 0.4 of its atom's shortest bond.", "By the formula's charges, its anions' p bands have holes, which r²SCAN tends to spread too far. A real crystal would probably trap those, on single anions or between two, and so have a wider gap."], "caution": "Some of these results are doubtful; see the notes after them.", "values": {"magnetic_order": "ferromagnetic", "kind_of_order_is_decided_in_this_method": false, "net_moment_μB_per_formula_unit": 1.0, "magnetisation_T": 0.065, "site_moments_μB": {"F": 0.16}, "list_of_orders": [{"order": "spins opposed in half of the F–F pairs at 3.78 Å and half at 3.80 Å", "energy_meV_per_magnetic_atom": -5.1}, {"order": "parallel spins", "energy_meV_per_magnetic_atom": -1.7}, {"order": "parallel spins (0.2 μB on only 2/3 of the F)", "energy_meV_per_magnetic_atom": 0}, {"order": "spins opposed in none of the F–F pairs at 3.78 Å and all at 3.80 Å (0.2 μB on only 2/3 of the F)", "energy_meV_per_magnetic_atom": 0.9}]}, "structure": {"cell": {"a": 8.966}, "sites": [["Cs", "8c", 0.25, 0.25, 0.25], ["Al", "4a", 0, 0, 0], ["F", "24e", 0.2004, 0, 0]], "relaxed_in": "r²SCAN", "starting_structure": "a calculated one, made by putting other elements into a structure from the Materials Project or the Crystallography Open Database and relaxing it with the learned potential PET-OMat"}, "ground_state": {"method": "r²SCAN", "program": "dft", "energy_above_hull_meV_per_atom": 47}, "notes_on_the_results": {"notes": ["By their coarse meshes of k-points, the list's energies can be several meV off.", "The crystal's relaxation began in space group I4/mmm with 9 atoms in the primitive cell, and ended within 0.03 Å of the higher symmetry of space group Fm-3m.", "The magnetic order is undecided, since the lowest states are too close to rank with confidence. One of them has opposed spins and no net moment, and the values are for another.", "This is the lowest state found from 13 collinear starts. The list's distances and energies, per F, are from rougher runs with fewer k-points, on the structure to which parallel spins first relaxed. With the two compared states relaxed and with the full k-points, the best other state lies 0.1 meV per F higher. The list leaves out further states, from +1.0 up.", "Parallel spins gain 5.5 meV per F by a distortion that changes the crystal's symmetry, to which an opposed order led, and the comparison allows for that.", "A distortion to a lower symmetry strains the crystal by up to 1.0% and shifts atoms by up to 0.01 Å, which is averaged out in the structure that is given."]}}